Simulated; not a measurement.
{"title": "Selective deposition: HfCl₄ [hafnium tetrachloride] on a layer of the inhibitor Si(nPr)(OMe)₃ [trimethoxy(propyl)silane] on bare C54-TiSi₂(001)", "layer": {"each_molecule_binds_by": "Si(nPr)(OMe)₃ → SiC₅H₁₃O₂* + CH₃O*", "molecules_in_the_full_cell": 2, "molecules_per_nm2": 1.3, "note": "The layer is taken as given here, whether or not it would form and last at a process's temperature."}, "notation": "A star marks what is bound to the surface, and an inhibitor's group is written as its formula in square brackets.", "series": [{"series": "Selective deposition: HfCl₄ [hafnium tetrachloride] on a layer of Si(nPr)(OMe)₃ [trimethoxy(propyl)silane] on each surface", "what_changes": "the surface"}, {"series": "Selective deposition: each precursor on a layer of Si(nPr)(OMe)₃ [trimethoxy(propyl)silane] on bare C54-TiSi₂(001)", "what_changes": "the precursor"}, {"series": "Selective deposition: HfCl₄ [hafnium tetrachloride] on a layer of each inhibitor on bare C54-TiSi₂(001)", "what_changes": "the inhibitor"}], "method": {"slab": "The slab was cut from the bulk crystal, with 4 atomic layers. The lowest 2 are held at the bulk's places. Learned potentials proposed the layer's packing. For this record DFT relaxed all but the 48 held atoms of the slab's 148 (Ti₃₂Si₆₆C₁₂H₃₂O₆), in a periodic cell of 12.55 by 12.62 Å at 98° (1.57 nm²) that is 27.5 Å high. Those atoms and that height are the full layer's.", "dft": "Plane-wave PAW DFT, with a cutoff of 540 eV (around which the plane waves fade out), a 2×2 mesh of k-points shifted from Γ by 0.5 and 0.5 of a step, Gaussian smearing of 0.2 eV and a dipole correction. Each gas is one molecule in a box, at the same cutoff. Structures were converged on r²SCAN+rVV10's own forces, to 0.05 eV/Å, or at worst 0.1, unless a doubt says otherwise, by our optimiser, in which a learned potential only chooses the next point. Each energy is then a single point with a search for lower electronic states, magnetic ones included. The values in optB88-vdW and rev-vdW-DF2 are such single points on r²SCAN+rVV10's structures, and not those methods' own minima or saddles.", "search": "The structures were proposed by the potential PET-MAD (PET-MAD-S 1.6, learned from r²SCAN without spin), with D3(BJ) added. For binding, the whole precursor was dropped on the layer from up to 32 starts, and the lowest were briefly annealed with the layer. A reaction's own start counts as bound too, unless the potential's way in to it has a hump that would hinder it. A lower start behind such a hump is noted, or listed as a reaction if it binds by over 1.8 eV. Each search's energies count from the lowest, in DFT, of a few forms of the layer alone, among them any lower one that it had itself made. These reactions were searched, unless a note says otherwise: the sort that is fastest on the clean face and up to two others, at the roomiest places that the layer leaves, and the likeliest of a few sorts of attack on the inhibitor. For each, the precursor was lowered into the layer from up to 32 starts, held with its bonds half made, and annealed. The lowest structures were climbed to saddles, or scanned along those bonds. Where the top was low, the precursor was also drawn back out by stages, to look for a higher point on its way in. DFT then converged the best path's top and its products, but didn't follow the path between them. A saddle has a negative curvature in DFT along the reacting bonds, and may have soft unstable motions besides. Where none was reached, the top is a structure that springs held, without the springs' energy, which can lie above or below the true saddle. Where the way in has a top too, the values are for the one whose free energy at 500 K is estimated to be higher, and each rate takes whichever is higher by its own method and temperature. A second learned potential also annealed some of the best structures, and its structure is used where DFT found that clearly lower. A lower pose or path, or another reaction altogether, may exist.", "states": "All of these are r²SCAN+rVV10's, unless a key names another method. An atom's number is its place in the cell, and a bonded neighbour is any atom within about 1.3 times the sum of the covalent radii, which at a saddle can be a mere contact. Energies count from the surface before the step, with any arriving gas far away. Bader's charges are left out where their basins were doubtful, and on a slab with covalent bonds between like atoms, where their signs can mislead. Löwdin's are on another scale, and are too positive by the electrons that their orbitals miss, as their mean shows. The dipole is the whole cell's, and is positive where its positive end is on top. The room above a site is the mean distance to the inhibitors' nearest heavy atom from points 1.5, 3 and 4.5 Å above it, each counted up to 6 Å. Positions are those of the precursor and the atoms that hold it, with the vacuum along +z.", "rates": "Rates are by transition-state theory, from each named method's energies on r²SCAN+rVV10's structures, with a value for each temperature. The spread is the range of the methods' logarithms. rev-vdW-DF2 and optB88-vdW are close kin, so their agreement shows little. Gases are ideal, with their translation, rigid rotation, symmetry number and spin. Vibrations from the clean face are r²SCAN+rVV10's harmonic ones for the same sort of state without the inhibitor, so they leave out any entropy that crowding takes. Estimated vibrations come from a rule of ours, which turns a gas's rigid motions into soft vibrations and is fitted to calculated ones, so their prefactors are only typical ones. On 919 calculated states, most of them outside that fit, it misses the free energy's thermal part by 12% on average (about 13-fold in a rate at 280 °C), and by far more with bulky ligands, so it's shifted to match a like calculated state where there is one. Every site is taken to cover 0.2 nm², to match the calculated one, to ignore its neighbours and to trap each molecule that strikes it while it's empty. Desorption follows from that by detailed balance. “At once” marks a constant over kT/h, about 10¹³ s⁻¹, where this theory fails and no spread is given. A reaction's rate is how fast an unreacted site is converted for good, if that were its only reaction. A product can fall back until its by-product leaves, or until a further step uses it up, which is assumed to take a second. Only the time that a site spends unreacted is counted, so a rate can exceed that step's. The rate includes the wait for a molecule, so it can't exceed the collisions, and methods that all reach that limit may still differ on the barrier. Tunnelling, other conformers and a weakly bound molecule's free gliding are left out, so the spread isn't the whole error. These are single steps on an ideal face, and not rates of growth."}, "known_errors": ["This method's transition states missed our check against measurements: r²SCAN+rVV10 put 18 of 19, mostly of small molecules on silicon and metals, lower against the gas than experiments do, and was off by 0.38 eV on average (76% of their mean size, or 3.7 decades in a rate at 250 °C), and rev-vdW-DF2 by 0.30 eV (59%). A second check judged r²SCAN+rVV10's mean errors by pass marks that we fixed beforehand. Its measurements are mostly of small molecules, and its desorptions mostly of weakly bound ones, near 200 K. The 55 free-energy barriers to desorption from metals were 22% off, mostly too high, which passes, but is no better than guessing one value for all (rev-vdW-DF2 was 30% off, mostly too low, and misses). Without Au and Ag r²SCAN+rVV10's error is 32%, which would miss. The 31 on bare oxides and graphite were 18% off, which passes (rev-vdW-DF2 was 29% off, and misses). The 20 prefactors of desorption were 1.5 decades off, mostly too high, which only just passes, but is no better than guessing one value for all. The 16 free-energy barriers to a first reaction on metals were 26% off, mostly too low, which misses (rev-vdW-DF2 was 26% off, mostly too low, and misses). The 14 free-energy barriers to a layer's decomposition on metals were 51% off, mostly too high, which misses, and is no better than guessing one value for all (rev-vdW-DF2 was 50% off, and misses). The worst was four times too high, in a perfect layer that left its fragments no free site, and 3 more layers gave no value. The 10 chances that a precursor reacts at a collision were 4.2 decades off, too high in 8, which misses, and is no better than guessing one value for all (rev-vdW-DF2 was 4.0 decades off, too high in 8, and misses). About half of those references are our estimates from the dose that saturates a face, whereas the calculation is for its best site. The 12 chances that H₂ or CH₄ reacts at a collision with a metal were 1.6 decades off, too high in 12, which passes (rev-vdW-DF2 was 1.0 decades off, too high in 10, and passes). The 43 full layers' densities were 27% off, which misses. On metals the outcome was right for 42 of 43 molecules that react on heating, and 18 of 27 that leave whole, which misses. Another 5 of its slowest cases hadn't ended. No rate was checked for a precursor of Mo, Ru or Hf, on a native oxide, or for any precursor on a layer.", "The layer is one packing in a small periodic cell, on an ideal slab, and a missing molecule repeats in every cell. A real layer has a range of gaps, and boundaries and dirt, and can spread aside to make room. A co-reactant can also change it, as by hydrolysing a silane's remaining ligands. So these numbers don't say whether a real film grows. No barrier in a layer has been checked against a measurement.", "Forty cases on layers were searched again, from another seed and with twice the effort. In r²SCAN+rVV10, 76 bound states moved by 0.06 eV on average (5% of the binding), and three were lower by 0.2 to 0.9 eV. 126 reactions' tops moved by 0.15 eV (13% of their mean distance from the gas's level): 12 were lower by 0.2 to 1.3 eV, and 14 higher by 0.2 to 1.0. So the fastest rate at 250 °C moved over a hundredfold on 17 of 75 faces. Both searches share their potentials and their rules for sites, and can miss the same path.", "Outside the rates, energies are electronic ones, extrapolated to no smearing, with no zero-point, thermal or entropy terms and no spin–orbit coupling. They hold for this slab and coverage, and the slab's size wasn't varied for this case.", "These are calculated steps on ideal slabs, and no forecast of whether or where a film grows, even where the methods agree. A rule that we built on such steps called 22 of 50 published cases of selective deposition rightly (44%), where always saying “no selectivity” gets 25.", "The TiSi₂(001) slab isn't in its lowest form. The values here count from the slab as it was prepared, unless they say otherwise. We didn't test whether a state has taken a lower form."], "on_the_full_layer": {"the_layer_alone": {"room_above_the_roomiest_site_Å": 3.2, "loewdin_charges_e": {"mean of all atoms": 0.06}, "work_function_eV": 2.71, "dipole_e_Å": 1.0}, "binding": {"value": {"quantity": "adsorption energy of the whole precursor, which is negative where it binds", "eV": {"r²SCAN+rVV10": -1.35, "optB88-vdW": -1.4, "rev-vdW-DF2": -1.21}, "agreement": "The slab's 3 methods with dispersion agree on the sign, and span 0.19 eV, or 14% of r²SCAN+rVV10's value."}, "held_by": "bonding of its Hf to an inhibitor's O, bonding of its Cl to the face's Ti and bonding of its Hf to an inhibitor's C", "shortest_distances_Å": {"its Hf to an inhibitor's C": 2.83, "its Cl to the face's Ti": 2.58, "its Hf to an inhibitor's O": 2.11}, "height_of_its_Hf_above_the_undisturbed_layer's_highest_heavy_atom_Å": 0.7}, "reactions": [{"sort": "scission of its Hf–Cl bond", "equation": "HfCl₄ → HfCl₃* + Cl*"}], "not_searched": ["No further reaction was searched, since in the learned potential the precursor reacts freely with the face itself."], "rates": {"celsius": [150, 250, 350], "gas_pressure_Pa": 10, "log10_collisions_with_a_site_per_second": [4.2, 4.1, 4.1], "the_whole_molecule": {"vibrations": "estimated", "entropy_of_adsorption_J_per_mol_K_at_250_C_and_1_bar": -187, "desorption": {"log10_prefactor_per_second_at_250_C": 17.6, "arrhenius_activation_energy_eV_at_250_C": {"r²SCAN+rVV10": 1.23, "rev-vdW-DF2": 1.09, "optB88-vdW": 1.29}, "log10_rate_constant_per_second": {"r²SCAN+rVV10": [2.9, 5.7, 7.6], "rev-vdW-DF2": [4.6, 7.1, 8.8], "optB88-vdW": [2.3, 5.2, 7.2], "spread": [2.3, 1.9, 1.6]}}, "log10_share_of_sites_taken_if_it_did_not_react": {"r²SCAN+rVV10": [0.0, -1.6, -3.6], "rev-vdW-DF2": [-0.6, -3.0, -4.7], "optB88-vdW": [0.0, -1.1, -3.1], "spread": [0.6, 1.9, 1.6]}}, "reactions": [{"equation": "HfCl₄ → HfCl₃* + Cl*"}]}}, "on_the_layer_with_one_molecule_missing": {"the_layer_alone": {"room_above_the_roomiest_site_Å": 5.7, "work_function_eV": 2.89, "dipole_e_Å": 0.86}, "binding": {"value": {"quantity": "adsorption energy of the whole precursor, which is negative where it binds", "eV": {"r²SCAN+rVV10": -3.91, "optB88-vdW": -3.74, "rev-vdW-DF2": -3.65}, "agreement": "The slab's 3 methods with dispersion agree on the sign, and span 0.26 eV, or 7% of r²SCAN+rVV10's value."}, "held_by": "bonding of its Hf to the face's Si and bonding of its Cl to the face's Ti", "shortest_distances_Å": {"its Cl to the face's Ti": 2.45, "its Hf to the face's Si": 2.6}, "height_of_its_Hf_above_the_undisturbed_layer's_highest_heavy_atom_Å": -1.5, "bader_charge_of_the_bound_molecule_e": -0.95}, "reactions": [{"sort": "scission of its Hf–Cl bond", "equation": "HfCl₄ → HfCl₃* + Cl*", "outcome": "Its products didn't keep their bonds as DFT relaxed them."}, {"sort": "the reaction of a pose as DFT relaxed it", "equation": "HfCl₄ → its products* (Hf–Cl parted)", "outcome": "A pose that the learned potential had reached from the gas, with springs keeping the precursor whole, reacted as DFT relaxed it. No barrier before that pose was searched for.", "values": [{"quantity": "reaction energy with all the products on the surface, from the layer and the gas apart", "eV": {"r²SCAN+rVV10": -3.81, "optB88-vdW": -3.63, "rev-vdW-DF2": -3.53}, "agreement": "The slab's 3 methods with dispersion agree on the sign, and span 0.28 eV, or 7% of r²SCAN+rVV10's value."}], "states": [{"state": "the products on the surface", "energy_eV": -3.81, "height_of_its_Hf_above_the_undisturbed_layer's_highest_heavy_atom_Å": -1.6, "other_changes_among_the_surface's_own_bonds": "Si84–Si96 parted", "bonded_neighbours_Å": {"Hf123": "O119 2.09, Cl127 2.38, Cl125 2.52, Cl124 2.56, Si92 2.64, Si82 2.67"}, "bader_charges_e": {"Hf123": 2.08}, "work_function_eV": 3.82, "dipole_e_Å": 0.04}], "positions_Å": {"the products on the surface": "Ti76 5.84 8.61 12.51; Ti78 6.71 13.33 12.60; Ti79 1.29 6.98 12.59; Si82 5.01 11.10 12.27; Si92 3.11 9.08 12.50; O119 2.54 11.75 14.53; Hf123 4.05 10.31 14.64; Cl124 6.05 8.75 14.95; Cl125 5.57 12.28 15.08; Cl126 1.06 6.83 14.85; Cl127 2.98 9.39 16.55"}}], "not_searched": ["No further reaction was searched, since in the learned potential the precursor reacts freely with the face itself."], "note_on_the_rates": "The bound precursor hardly leaves at these temperatures, so its metal is taken up however slowly it then reacts.", "rates": {"celsius": [150, 250, 350], "gas_pressure_Pa": 10, "log10_collisions_with_a_site_per_second": [4.2, 4.1, 4.1], "the_whole_molecule": {"vibrations": "estimated", "entropy_of_adsorption_J_per_mol_K_at_250_C_and_1_bar": -187, "desorption": {"log10_prefactor_per_second_at_250_C": 17.6, "arrhenius_activation_energy_eV_at_250_C": {"r²SCAN+rVV10": 3.79, "rev-vdW-DF2": 3.54, "optB88-vdW": 3.63}, "log10_rate_constant_per_second": {"r²SCAN+rVV10": [-27.6, -18.9, -13.1], "rev-vdW-DF2": [-24.5, -16.4, -11.0], "optB88-vdW": [-25.6, -17.3, -11.7], "spread": [3.1, 2.5, 2.1]}}, "log10_share_of_sites_taken_if_it_did_not_react": {"r²SCAN+rVV10": [0.0, 0.0, 0.0], "rev-vdW-DF2": [0.0, 0.0, 0.0], "optB88-vdW": [0.0, 0.0, 0.0], "spread": [0.0, 0.0, 0.0]}}, "reactions": [{"equation": "HfCl₄ → its products* (Hf–Cl parted)", "note": "No barrier was found on the path to its product. By r²SCAN+rVV10 at 150 °C its product mostly falls back, so its rate rests on the assumed further step, and would be higher if that is quicker.", "vibrations": "estimated", "log10_rate_of_first_reaching_its_product_per_site_per_second": {"r²SCAN+rVV10": [4.2, 4.1, 4.1], "rev-vdW-DF2": [4.2, 4.1, 4.1], "optB88-vdW": [4.2, 4.1, 4.1], "spread": [0.0, 0.0, 0.0]}, "log10_rate_per_site_per_second": {"r²SCAN+rVV10": [-1.1, -0.9, -0.8], "rev-vdW-DF2": [-1.5, -1.2, -1.0], "optB88-vdW": [-1.3, -1.1, -0.9], "spread": [0.4, 0.3, 0.2]}}]}}, "notes_on_the_results": {"doubts": ["This four-layer slab takes a slight (2×1) distortion, which is calculated and not a measured one."]}, "run_times": ["annealing of the layer with the learned potential PET-MAD and D3(BJ), 2 runs (122 to 148 atoms): 403 to 421 s each on 16 vCPUs (AMD EPYC).", "search for the precursor's poses on the layer with the learned potential PET-MAD and D3(BJ), 2 runs (127 to 153 atoms): 738 to 828 s each on 16 vCPUs (AMD EPYC, Intel Xeon).", "search for the precursor's reaction in the layer with the learned potential PET-MAD and D3(BJ), 2 runs (127 to 153 atoms): 2,195 to 3,992 s each on 16 vCPUs (AMD EPYC).", "r²SCAN+rVV10 relaxation of a molecule in the DFT code, with the learned potential PET-MAD choosing the steps (5 atoms): 19 s on 8 vCPUs (AMD EPYC).", "r²SCAN+rVV10 single point of a molecule in the DFT code, with a search for lower electronic states (5 atoms): 35 s on 8 vCPUs (AMD EPYC).", "r²SCAN+rVV10 relaxation, with the learned potential PET-MAD choosing the steps, 12 runs (122 to 153 atoms): 62 to 606 s each on 16 vCPUs (AMD EPYC, Intel Xeon).", "anneals by molecular dynamics, and relaxations with a learned potential, and not DFT, 5 runs (127 to 153 atoms): 114 to 213 s each on one shared H100.", "r²SCAN+rVV10 single point, with a search for lower electronic states, 9 runs (122 to 153 atoms): 698 to 2,402 s each on 16 vCPUs (AMD EPYC, Intel Xeon).", "r²SCAN+rVV10 search for a saddle in the DFT code, with the learned potential PET-MAD choosing the steps, 3 runs (127 to 153 atoms): 766 to 1,020 s each on 16 vCPUs (AMD EPYC, Intel Xeon).", "rev-vdW-DF2 single point, with a search for lower electronic states, 9 runs (122 to 153 atoms): 273 to 1,191 s each on 16 vCPUs (AMD EPYC, Intel Xeon).", "optB88-vdW single point, with a search for lower electronic states, 9 runs (122 to 153 atoms): 403 to 1,087 s each on 16 vCPUs (AMD EPYC, Intel Xeon).", "rev-vdW-DF2 single point of a molecule in the DFT code, with a search for lower electronic states (5 atoms): 25 s on 8 vCPUs (AMD EPYC).", "optB88-vdW single point of a molecule in the DFT code, with a search for lower electronic states (5 atoms): 25 s on 8 vCPUs (AMD EPYC)."]}